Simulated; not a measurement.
{"formula": "Sr6BiSb2I3", "space_group": "C2/m", "property": "Bader charges", "method": {"name": "r²SCAN+rVV10, with Bader's analysis of the density", "program": "our DFT code", "known_error": "In our tests on over 100 crystals, our DFT code's and VASP's mean charges of an element differed by 0.01 e in the median, and by about 0.3 e at most, in perchlorates, where our DFT code's match a calculation with all the electrons."}, "notes": ["A Bader charge is not an oxidation state: in a salt it's usually smaller, and in an alloy it also counts how the atoms share the space.", "Our own script averages the atoms' charges, and gives any maximum of the density on a bond between two like atoms of a non-metal or metalloid to those atoms.", "The values leave out spin–orbit coupling.", "The remaining notes are on the crystal's structure and ground state.", "Without spin–orbit coupling, the gap in r²SCAN+rVV10 of a compound of Pb, Bi or Po can be far wider than the real one, as it is in PbTe and Bi₂Te₃.", "With spin–orbit coupling a gap in r²SCAN+rVV10 is usually too narrow, so it needn't be nearer the real one than the gap without."], "structure": {"cell": {"a": 8.399, "b": 14.547, "c": 8.269, "beta": 109.78}, "sites": [["Sr", "4i", 0.2651, 0, 0.786], ["Sr", "8j", 0.2395, 0.1682, 0.2138], ["Bi", "2a", 0, 0, 0], ["Sb", "4g", 0, 0.3334, 0], ["I", "2d", 0, 0.5, 0.5], ["I", "4h", 0, 0.1668, 0.5]], "relaxed_in": "r²SCAN+rVV10", "starting_structure": "a calculated one from the Alexandria database"}, "values": {"mean_charges_e": {"Sr": 1.44, "Bi": -1.96, "Sb": -2.01, "I": -0.88}, "mean_basin_volumes_Å3": {"Sr": 22.0, "Bi": 59.6, "Sb": 57.7, "I": 56.1}}, "ground_state": {"method": "r²SCAN+rVV10", "program": "our DFT code", "energy_above_hull_meV_per_atom": 11, "magnetic_order": "none"}, "run_times": {"this_property": ["Our DFT code, r²SCAN+rVV10 single point with Bader charges (12 atoms, 100 k-points): 20 s on 16 vCPUs (Intel Xeon)."]}}